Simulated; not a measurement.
{"formula": "InF3", "space_group": "Im-3", "property": "relaxed structure and formation energy", "method": {"name": "r²SCAN", "program": "dft", "known_error": "On oxides and halides in our tests, it missed measured formation enthalpies by 0.07 eV per atom and volumes by 1% on average. Its competing phases and elements may have used any of our builds. Put on one zero, their energies agreed within 0.13 meV per atom in nine of ten, but about one magnetic run in fifty ended in another state."}, "notes": ["The hull is built from a list of measured and predicted phases of these elements, in the same method. Most of those were relaxed by a learned potential and then loosely by DFT, which in a few left the potential's cell as it was.", "The formation energy is relative to tetragonal In and F₂ molecules.", "The gap of a halide in r²SCAN is typically 25 to 35% too narrow, by our tests."], "values": {"formation_energy_eV_per_atom": -2.797, "energy_above_hull_meV_per_atom": 7, "cohesive_energy_eV_per_atom": 4.06, "band_gap_eV": 5.12, "gap_is_direct": true, "least_direct_gap_eV": 5.12, "density_g_per_cm3": 4.44, "volume_Å3_per_atom": 16.06, "magnetic_order": "none", "dimensions_of_bonding": 3, "is_polar": false, "nearest_neighbours_Å": {"In–F": 2.07}, "neighbours": {"In": "6 F at 2.07 Å [InF₆ octahedron]", "F": "2 In at 2.07 Å (150° apart)"}, "lowest_mixture_of_other_formulas": [{"formula": "InF2", "space_group": "C2/c", "share_of_atoms": 0.75, "formation_energy_eV_per_atom": -2.498, "structure_is_from": "Alexandria"}, {"formula": "F2", "space_group": "C2/c", "share_of_atoms": 0.25, "formation_energy_eV_per_atom": -0.048, "structure_is_from": "the Materials Project"}], "energy_above_that_mixture_meV_per_atom": -911}, "measured": ["Measured on InF3 (R-3c): band gap 8.2 eV.", "Measured on InF3 (R-3c): cohesive energy 4.31 eV per atom (heats of formation).", "Measured on InF3 (hexagonal, R-3c): density 4.39 g/cm³ (298 K).", "Measured on InF3 (R-3c): formation enthalpy -1189.9 kJ/mol (298 K).", "Measured on InF3 (R-3c): formation enthalpy -1189 kJ/mol.", "Measured on InF3 (R-3c): volume 15.19 Å³/atom (diffraction)."], "structure": {"cell": {"a": 8.01}, "sites": [["In", "8c", 0.25, 0.25, 0.25], ["F", "24g", 0, 0.1986, 0.2932]], "relaxed_in": "r²SCAN", "before_relaxation": {"source": "a calculated one from the Open Quantum Materials Database", "space_group": "Im-3", "cell": {"a": 7.664}, "sites": [["In", "8c", 0.25, 0.25, 0.25], ["F", "24g", 0, 0.1707, 0.3144]]}}, "notes_on_the_results": {"notes": ["DFT reaches this structure both by itself and after a learned potential has taken the relaxation's first steps. No distortion of lower symmetry was looked for, except any that an order of spins or orbitals brings, so the crystal may be unstable against one.", "Through its 6 F, In shares corners with 6 In (In–F–In 150°).", "The crystal lies 7 meV per atom above another structure of this formula, a measured one (COD 1535574) in space group R-3c. That structure has a formation energy of −2.804 eV per atom and 14.6 Å³ per atom, and is listed with 8 atoms in its primitive cell. On its own mesh of k-points, that structure's gap is 5.1 eV in r²SCAN.", "No moments survive from a start with parallel spins.", "The band gap is direct, at Γ."]}, "run_times": {"relaxation_and_ground_state": ["The learned potential PET-MAD, first guess at the structure, which DFT may not use (16 atoms): 15 s on 4 vCPUs (Intel Xeon).", "r²SCAN single point, 3 runs (16 atoms): from 8 s (32 k-points, spin-polarised) to 9 s (4×4×4 k-mesh, spin-polarised) on 4 vCPUs (AMD EPYC), summing to 25 s.", "r²SCAN relaxation, 2 runs (16 atoms, 5 steps): 7 s (3×3×3 k-mesh) and 8 s (32 k-points) on 4 vCPUs (AMD EPYC).", "r²SCAN single point with band energies, 2 runs (16 atoms, 32 k-points): 6 s (bands at 4 k-points) and 9 s (bands at 21 k-points) on 4 vCPUs (AMD EPYC).", "Together these used 4.7 vCPU-minutes."]}}